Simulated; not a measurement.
{"reaction": "[Cu(NH₃)₂]⁺ + NH₃ + H₂O ⇌ [Cu(NH₃)₃(H₂O)]⁺", "what": "Binding of NH₃, to give Cu(I) with 3 × ammonia, at a net charge of +1", "ligand": {"name": "ammonia", "as_a_neutral_molecule": "NH₃", "SMILES_without_its_movable_protons,_and_with_its_donors_numbered": "[NH3:1]"}, "about": "An equilibrium in water at 25 °C and infinite dilution, of the sort that decides what wet etches, cleans and polishes dissolve and keep in solution. A complex here has one central atom, and is given in its lowest form found, with whatever number of bound waters that has. Ions and ligands are crossed to fill series, so many of these species would really precipitate, polymerise or react further, or form too slowly to be seen, and none of that is considered.", "series": ["Binding of NH₃, to give M(I) with 3 × ammonia, at a net charge of +1", "Binding of L, with a charge of 0, to give Cu(I) with 3 × L, at a net charge of +1", "Binding of NH₃, to give Cu(I) with n × ammonia, at a net charge of +1"], "method": {"solvent": "There are two models of the water, both inside a continuum. The fuller one gives each solute 12 explicit outer waters, beyond any that are bound to its centre. The other has no outer waters. The continuum has no hydrogen bonds, and hydrates small or highly charged ions too weakly, so without outer waters a reaction that neutralises charge is often too favourable by many powers of ten.", "structures": "The learned potential OrbMol-v2, with a cheap continuum and corrections from DFT, searched the number of bound waters, the donors, the protons' places, the shape and the conformation. The lowest forms were then relaxed in B3LYP-D4 by PySCF, in C-PCM water with SMD's radii, with def2-SVP on H to F, def2-TZVP on heavier atoms (less the main groups' f functions), and diffuse functions on N, chalcogens and halogens. They were ranked by their free energy in ωB97M-V, the main method, less 8 kJ/mol for each bound water, which is our estimate of its gain from outer waters. The lowest was given outer waters, as were any close second and any likely form with one or two more bound waters, which may last only among outer ones. The lowest of those was then taken, by that method and the potential's vibrations, or by DFT's own where those were in doubt. It's used in every method. The model with no outer waters uses the form from which that cluster was begun, which needn't be its own lowest. Except under its clusters, a species is described below as it is with no outer waters.", "outer_waters": "The learned potential searched about 250 arrangements of the outer waters on that form, and B3LYP-D4 relaxed the whole of the likeliest cluster in which the solute keeps its protons and ligands. Its vibrations are from one-sided differences of DFT's forces, less the potential's estimate of their anharmonic error. A solute X has the chemical potential of X(H₂O)₁₂, less that of (H₂O)₁₂ at a twelfth of the liquid's concentration. One minimum so stands for the liquid's many arrangements. Bound waters may come off as it relaxes, which leaves more than 12 outer ones, and those further ones are subtracted at water's own chemical potential. The solute's conformation isn't searched again among the waters, so it may keep an inner hydrogen bond that they would really open. A free ligand, or an ion with only water's ligands, usually has the mean of two or three independent searches. Any CCSD(T) value with outer waters is ωB97M-V's, plus what CCSD(T) changes in the reaction without them, in which each proton is for this counted as H₃O⁺ less H₂O. There is none if a species has another form among the waters.", "free_energies": "All methods share the terms for nuclear motion: a rigid rotor with B3LYP-D4's unscaled harmonic vibrations, from differences of its forces, with Grimme's free-rotor entropy for modes under about 100 cm⁻¹. Small imaginary wavenumbers, which waters' nearly free turns often give, count as real. The terms include the spin's multiplicity and the symmetry number, which for a complex and its clusters is that of its donors on the nearest ideal polyhedron, halved if it's chiral and its ligand isn't. A linear complex has the whole molecule's, if that is larger. Other forms, conformers and orbital degeneracy aren't counted. Solutes are at 1 mol/L, and water is the pure liquid.", "energies": "Final energies are single points by PySCF, in the def2-TZVPD basis with density fitting, in SMD's continuum of water at 25 °C, with SMD18's radii for Br and I and at least 2 Å for each metal. Elements past Kr have def2's scalar-relativistic core potentials, and there is no other relativity, no spin–orbit coupling and no counterpoise correction. The second continuum is C-PCM, with 1.2 times the van der Waals radii (1.32 Å for H, and at least 2.4 Å for metals) and no surface tensions. The values in a vacuum are on the same structures. There most ions with two or more negative charges don't bind their last electrons, which only the basis holds in. CCSD(T) is a composite estimate of its basis limit in a vacuum, with ωB97M-V's solvation energy added: Hartree–Fock in quadruple zeta, MP2's correlation extrapolated from triple and quadruple zeta (both by PySCF), and Psi4's DLPNO-CCSD(T) less its local MP2 in triple zeta, with its normal cut-offs, but for a tight one on pairs and looser ones on triples. The bases are jun-cc-pV(n+d)Z for H, B to F and Al to Cl, cc-pwCVnZ for the d block, and aug-cc-pwCVnZ less its highest diffuse shell for the heavier p block, with core potentials from Cu on. The d block's outer cores and the heavier p block's d shells are correlated, and other cores are frozen. On 14 small reactions of ours, the local approximation was 0.014 eV (0.6% of their mean size) from canonical CCSD(T) on average, and at most 0.04 eV (3%), and bound every complex a little too weakly.", "water": "With outer waters, a water molecule's chemical potential is the step from (H₂O)₁₂ to (H₂O)₁₃, by the means of about 16 searches of each. Without them, it's that of one molecule in the continuum, at 55.34 mol/L.", "properties": "Charges, spins and Wiberg's bond orders are of ωB97M-V's orbitals in SMD, in intrinsic atomic orbitals that are built on the free atoms' Hartree–Fock orbitals. The frontier levels are that calculation's too, where the lowest empty one is often a diffuse state, and the dipole is about the centre of mass.", "tests": "Of 464 species that were searched again with twice the starts, 13 came out over 14 kJ/mol lower with outer waters, which is 2.5 powers of ten in a constant, and 13 as much higher. The largest fall was 25 kJ/mol. Of 925 searches of outer waters on ions that had several, 1 ended over 25 kJ/mol above their middle one, or the lower of two. Such a stray is left out, but wouldn't be noticed in a complex with a ligand, which nearly always has only one. In 189 reactions with no outer waters, ωB97M-V/def2-QZVPPD was 2.9 kJ/mol from the main method on average (4.2% of their free energies' mean size). In 189 reactions with no outer waters, ωB97M-V by Psi4 was 0.9 kJ/mol from the main method on average (1.3% of their free energies' mean size).", "runs": "The runs below include those on rival forms, whose warnings needn't apply to the forms that are used."}, "results": [{"model": "with 12 outer waters", "equation": "[Cu(NH₃)₂]⁺ + NH₃ + H₂O ⇌ [Cu(NH₃)₃(H₂O)]⁺", "known_error": "Against 553 binding constants that were measured, or follow from measured constants, ωB97M-V's values with 12 outer waters were 2.5 powers of ten off on average (50% of their mean size), with a mean error of +1.8. The other methods' average misses were: PBE0-D3(BJ) 3.3, r²SCAN-D4 2.9, CCSD(T) 2.5 (on 131). Between like-charged cases that differ only in the ion or the ligand, the 2741 changes were off by 67% of their measured mean size, and 92% of the 1754 of a power of ten or more had the right sign. Within one oxidation state, the 2708 changes were off by 67% of their measured mean size, and 92% of the 1736 of a power of ten or more had the right sign. The check of ωB97M-V, whose marks were 2 powers of ten, 50% and 85%, was missed. For the 270 with a ligand that we class, like this one, as binding by one donor, the mean error was +0.3, with a standard deviation of 1.9. For the 8 with this case's charges, the mean error was +0.3, with a standard deviation of 1.5. For the 5 with this ion, the mean error was −1.1, with a standard deviation of 1.3. For the 23 with this ligand, the mean error was +1.3, with a standard deviation of 1.1.", "scatter": "Independent searches of one solute's outer waters scatter by about 6 kJ/mol, which here is a standard deviation of about 1.5 in the value.", "log₁₀ K of binding": {"ωB97M-V": 2.1, "PBE0-D3(BJ)": 0.0, "r²SCAN-D4": 0.1}, "agreement": "The 3 methods agree in sign, and span 2.1, or 100% of ωB97M-V's value. They share the structures and the model of the water, whose errors aren't in that spread."}, {"model": "with no outer waters", "equation": "[Cu(NH₃)₂]⁺ + NH₃ ⇌ [Cu(NH₃)₃]⁺", "known_error": "Against 553 binding constants that were measured, or follow from measured constants, ωB97M-V's values with no outer waters were 9.3 powers of ten off on average (185% of their mean size), with a mean error of +9.3. The other methods' average misses were: PBE0-D3(BJ) 10.0, r²SCAN-D4 10.1, LC-ωPBE-D3(BJ) 10.4, CCSD(T) 9.1 (on 188). Between like-charged cases that differ only in the ion or the ligand, the 2741 changes were off by 121% of their measured mean size, and 93% of the 1754 of a power of ten or more had the right sign. Within one oxidation state, the 2708 changes were off by 120% of their measured mean size, and 93% of the 1736 of a power of ten or more had the right sign. The check of ωB97M-V, whose marks were 2 powers of ten, 50% and 85%, was missed. For the 270 with a ligand that we class, like this one, as binding by one donor, the mean error was +6.9, with a standard deviation of 5.1. For the 8 with this case's charges, the mean error was +3.2, with a standard deviation of 1.3. For the 5 with this ion, the mean error was +1.9, with a standard deviation of 2.8. For the 23 with this ligand, the mean error was +3.0, with a standard deviation of 1.5.", "log₁₀ K of binding": {"ωB97M-V": 0.0, "PBE0-D3(BJ)": 0.1, "r²SCAN-D4": 0.0, "LC-ωPBE-D3(BJ)": 0.6, "CCSD(T)": -2.3}, "agreement": "The 5 methods differ in sign, and span 2.9. They share the structures and the model of the water, whose errors aren't in that spread.", "in_another_continuum": {"ωB97M-V in C-PCM": 0.7}}], "free_energy's_parts_kJ_per_mol": {"ωB97M-V energy in a vacuum": -70.9, "ωB97M-V SMD solvation": 43.8, "B3LYP-D4 nuclear motion, with spin and symmetry": 26.8, "total with no outer waters": -0.3, "ωB97M-V change to the model with outer waters": -11.6, "total with 12 outer waters": -11.8}, "species": [{"species": "[Cu(NH₃)₂]⁺", "spin": "singlet", "coordination_number": 2, "shape": "linear", "bonds_to_the_centre": [{"donor": "NH₃", "B3LYP-D4_lengths_Å": [1.919, 1.919], "ωB97M-V_bond_orders": [0.28, 0.28]}], "ωB97M-V_charges_e": {"Cu": 0.69, "NH₃, on average": 0.16}, "most_positive_proton": {"on": "N", "ωB97M-V_charge_e": 0.345, "B3LYP-D4_bond_length_Å": 1.025}, "ωB97M-V_levels_eV": {"highest filled": -9.398, "lowest empty": 0.705}, "ωB97M-V_dipole_D": 0.02, "ωB97M-V_SMD_solvation_energy_kJ_per_mol": -248.5, "CCSD_T1_diagnostic": 0.0168, "B3LYP-D4_zero_point_energy_kJ_per_mol": 201.0, "B3LYP-D4_symmetric_stretch_of_the_bonds_to_the_centre_cm⁻¹": 433, "symmetry_number": 6, "searched": {"relaxations by the learned potential": 352, "constitutions ranked by DFT": 7, "forms that DFT began to relax": 6}, "its_clusters_with_outer_waters": [{"hydrogen_bonds_given_to_the_outer_waters": 1, "hydrogen_bonds_taken_from_them": 0, "ωB97M-V_charge_on_them_e": 0.07, "B3LYP-D4_bonds_to_the_centre_Å": {"NH₃": [1.928, 1.931]}, "ωB97M-V_chemical_potential_less_that_with_no_outer_waters_kJ_per_mol": 17.4}]}, {"species": "NH₃", "spin": "singlet", "most_positive_proton": {"on": "N", "ωB97M-V_charge_e": 0.304, "B3LYP-D4_bond_length_Å": 1.023}, "ωB97M-V_most_negative_donor's_charge_e": -0.91, "ωB97M-V_levels_eV": {"highest filled": -10.225, "lowest empty": 1.528}, "ωB97M-V_dipole_D": 2.06, "ωB97M-V_SMD_solvation_energy_kJ_per_mol": -13.8, "CCSD_T1_diagnostic": 0.0081, "B3LYP-D4_zero_point_energy_kJ_per_mol": 88.7, "symmetry_number": 3, "searched": {"relaxations by the learned potential": 88, "constitutions ranked by DFT": 1, "forms that DFT began to relax": 1}, "its_clusters_with_outer_waters": [{"hydrogen_bonds_given_to_the_outer_waters": 0, "hydrogen_bonds_taken_from_them": 1, "ωB97M-V_charge_on_them_e": -0.11, "ωB97M-V_chemical_potential_less_that_with_no_outer_waters_kJ_per_mol": 13.4}, {"hydrogen_bonds_given_to_the_outer_waters": 0, "hydrogen_bonds_taken_from_them": 1, "ωB97M-V_charge_on_them_e": -0.12, "ωB97M-V_chemical_potential_less_that_with_no_outer_waters_kJ_per_mol": 7.4}, {"hydrogen_bonds_given_to_the_outer_waters": 1, "hydrogen_bonds_taken_from_them": 1, "ωB97M-V_charge_on_them_e": -0.1, "ωB97M-V_chemical_potential_less_that_with_no_outer_waters_kJ_per_mol": 12.0}]}, {"species": "[Cu(NH₃)₃]⁺", "spin": "singlet", "coordination_number": 3, "shape": "trigonal planar", "bonds_to_the_centre": [{"donor": "NH₃", "B3LYP-D4_lengths_Å": [2.04, 2.044, 2.09], "ωB97M-V_bond_orders": [0.19, 0.19, 0.16]}], "ωB97M-V_charges_e": {"Cu": 0.7, "NH₃, on average": 0.1}, "most_positive_proton": {"on": "N", "ωB97M-V_charge_e": 0.33, "B3LYP-D4_bond_length_Å": 1.024}, "ωB97M-V_levels_eV": {"highest filled": -8.301, "lowest empty": 0.702}, "ωB97M-V_dipole_D": 0.37, "ωB97M-V_SMD_solvation_energy_kJ_per_mol": -218.5, "CCSD_T1_diagnostic": 0.0149, "B3LYP-D4_zero_point_energy_kJ_per_mol": 294.1, "B3LYP-D4_symmetric_stretch_of_the_bonds_to_the_centre_cm⁻¹": 349, "symmetry_number": 6, "searched": {"relaxations by the learned potential": 352, "constitutions ranked by DFT": 4, "forms that DFT began to relax": 3}, "B3LYP-D4_harmonic_wavenumbers_cm⁻¹": "25i 10i 26 39 56 109 312 349 359 475 495 499 533 540 548 1161 1177 1178 1588 1589 1589 1591 1592 1594 3456 3456 3456 3557 3557 3561 3563 3564 3566", "B3LYP-D4_atoms_Å": "Cu 0.000 0.000 0.000; N -1.389 -1.002 -1.197; H -2.135 -0.400 -1.553; H -1.849 -1.763 -0.690; H -0.949 -1.431 -2.015; N -0.321 1.991 0.308; H -0.110 2.538 -0.532; H 0.245 2.391 1.060; H -1.297 2.193 0.540; N 1.522 -1.164 0.713; H 1.991 -1.682 -0.035; H 2.252 -0.641 1.203; H 1.179 -1.866 1.374", "forms_compared_with_outer_waters": {"about": "Each is from its own search, and as DFT left it. Their free energies are by ωB97M-V and the learned potential's vibrations, and are unsure by about 10 kJ/mol. ", "forms": [{"form": "[Cu(NH₃)₃(H₂O)]⁺", "spin": "singlet", "shape": "tetrahedral", "donors": {"NH₃": 3, "H₂O": 1}, "free_energy_kJ_per_mol": 0}, {"form": "[Cu(NH₃)₃]⁺", "spin": "singlet", "shape": "trigonal planar", "donors": {"NH₃": 3}, "free_energy_kJ_per_mol": 16}]}, "its_clusters_with_outer_waters": [{"its_form_in_this_cluster": {"form": "[Cu(NH₃)₃(H₂O)]⁺", "spin": "singlet", "shape": "tetrahedral", "donors": {"NH₃": 3, "H₂O": 1}}, "hydrogen_bonds_given_to_the_outer_waters": 3, "hydrogen_bonds_taken_from_them": 1, "ωB97M-V_charge_on_them_e": 0.09, "B3LYP-D4_bonds_to_the_centre_Å": {"NH₃": [2.051, 2.068, 2.093], "H₂O": [2.573]}, "ωB97M-V_chemical_potential_less_that_with_no_outer_waters_kJ_per_mol": 16.8}], "the_first_cluster's_B3LYP-D4_atoms_Å": "Cu 0.000 0.000 0.000; N 1.039 0.118 -1.785; H 2.000 0.448 -1.688; H 0.603 0.724 -2.482; H 1.103 -0.809 -2.210; N 0.879 0.150 1.847; H 1.861 0.429 1.760; H 0.430 0.816 2.478; H 0.882 -0.754 2.327; N -2.080 0.107 -0.202; H -2.464 -0.817 -0.417; H -2.375 0.724 -0.963; H -2.566 0.432 0.637; O 0.217 -2.556 -0.189; H 0.106 -3.297 0.446; H 0.317 -2.988 -1.064; O 1.004 -3.829 -2.545; H 1.811 -3.293 -2.775; H 0.551 -4.020 -3.380; O 3.866 0.032 -3.863; H 3.119 0.526 -4.272; H 4.072 0.554 -3.055; O 3.823 0.340 0.761; H 3.544 -0.586 0.535; H 4.613 0.246 1.313; O 3.294 -2.424 -2.744; H 3.257 -2.221 -1.781; H 3.435 -1.551 -3.187; O 3.867 -4.595 0.589; H 3.763 -4.782 1.534; H 3.133 -5.087 0.150; O 2.216 3.206 -2.544; H 2.932 2.671 -2.125; H 1.476 3.167 -1.920; O 1.814 1.697 -4.824; H 0.940 1.280 -4.782; H 1.862 2.269 -4.018; O 4.266 1.622 -1.586; H 5.127 2.062 -1.537; H 4.147 1.164 -0.711; O 1.694 -5.726 -0.687; H 1.438 -5.129 -1.435; H 1.714 -6.624 -1.049; O 2.943 -2.087 -0.003; H 1.962 -2.202 -0.009; H 3.314 -2.964 0.263; O 1.786 -2.865 2.982; H 1.282 -3.553 2.498; H 2.390 -2.504 2.314; O 0.331 -4.779 1.501; H 0.764 -5.283 0.771; H -0.436 -5.301 1.778"}], "run_times": ["a search by a learned potential (OrbMol-v2, with a cheap continuum), with single points by B3LYP-D4 in C-PCM water in PySCF, 4 runs (3 to 16 atoms): 18 to 96 s each on 8 vCPUs (AMD EPYC, Intel Xeon).", "relaxation of the likeliest forms by B3LYP-D4 in C-PCM water, in PySCF, 5 runs (3 to 16 atoms): 17 to 172 s each on 4 vCPUs (AMD EPYC).", "a search by a learned potential (OrbMol-v2, with a cheap continuum), with single points and forces by B3LYP-D4 in C-PCM water in PySCF, 2 runs (15 to 16 atoms): 88 to 132 s each on 8 vCPUs (AMD EPYC, Intel Xeon).", "vibrations by B3LYP-D4 in C-PCM water, in PySCF, 4 runs (3 to 13 atoms): 5 to 237 s each on 4 vCPUs (AMD EPYC, Intel Xeon).", "def2-TZVPD single points in PySCF, in four functionals in SMD water, and in ωB97M-V also in C-PCM and a vacuum, 4 runs (3 to 13 atoms): 11 to 167 s each on 4 vCPUs (AMD EPYC, Intel Xeon).", "a search for forms with more bound waters by a learned potential (OrbMol-v2, with a cheap continuum), with single points by B3LYP-D4 in C-PCM water in PySCF, 2 runs (15 to 16 atoms): 23 to 30 s each on 8 vCPUs (AMD EPYC).", "a search of outer waters by a learned potential (OrbMol-v2, with a cheap continuum), 7 runs (40 to 52 atoms): 514 to 968 s each on 32 vCPUs (AMD EPYC, Intel Xeon).", "relaxation with outer waters by B3LYP-D4 in C-PCM water, in PySCF, 7 runs (40 to 52 atoms): 252 to 1,749 s each on 16 vCPUs (AMD EPYC, Intel Xeon).", "def2-TZVPD single points in PySCF, in three functionals in SMD water, 4 runs (45 to 52 atoms): 536 to 1,314 s each on 16 vCPUs (AMD EPYC, Intel Xeon).", "vibrations with outer waters by B3LYP-D4 in C-PCM water, in PySCF, 6 runs (40 to 52 atoms): 763 to 2,329 s each on 32 vCPUs (AMD EPYC, Intel Xeon).", "def2-TZVPD single points in PySCF, in three functionals in SMD water, 3 runs (40 atoms): 663 to 699 s each on 8 vCPUs (AMD EPYC)."]}